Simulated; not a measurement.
{"formula": "LaMnSb2", "space_group": "P4/nmm", "property": "magnetocrystalline anisotropy and orbital moments", "method": {"name": "r²SCAN with spin–orbit coupling, in the projected form, by second variation, summed by tetrahedra", "program": "dft", "known_error": "On 20 ferromagnetic metals in our tests, given their measured structures and orders, it had the measured easy direction for 16 and the anisotropy constant within a factor of two for 10, but another order can reverse its sign. r²SCAN has no unique form for spins that can tilt. On 60 random magnets with small cells, in the DFT code but with smearing, older PAW data and coarser k-meshes, the spin–orbit part in its multicollinear form, which we trust less, differed from the projected form's by a median of 21%, and had the other sign for 6. In the projected form, second variation came within 10% of self-consistent runs for 56 of the 58 of those that had both."}, "notes": ["These values belong to the calculated collinear order, which may well not be the real one, and another order would have others.", "The anisotropy is for 0 K, and includes the dipolar energy. We haven't tested the orbital moments against measurements.", "An element's sites are numbered as they come in the structure.", "The remaining notes are on the crystal's structure and ground state.", "r²SCAN+rVV10 can give a metal moments that are too large, or that the real one lacks, and can choose the wrong order."], "caution": "The crystal's structure or ground state is in some doubt; see the notes after the results.", "values": {"anisotropy_constant_MJ_per_m3": 0.28, "anisotropy_energy_meV_per_magnetic_atom": 0.19, "easy_axis": "c", "direction_is_clear_of_the_k_point_error": true, "orbital_moments_μB": {"spins along c": {"La": 0.011, "Mn": 0.02, "Sb2": 0.007}, "spins along a": {"La": -0.003, "Mn": 0.027, "Sb2": 0.003}}}, "structure": {"origin_choice": 2, "cell": {"a": 4.352, "c": 11.139}, "sites": [["La", "2c", 0.25, 0.25, 0.2713], ["Mn", "2a", 0.75, 0.25, 0], ["Sb", "2b", 0.75, 0.25, 0.5], ["Sb", "2c", 0.25, 0.25, 0.8393]], "relaxed_in": "r²SCAN+rVV10", "starting_structure": "a calculated one from the Open Quantum Materials Database"}, "ground_state": {"method": "r²SCAN+rVV10", "program": "dft", "energy_above_hull_meV_per_atom": 16, "magnetic_order": "antiferromagnetic", "kind_of_order_is_decided_in_this_method": false}, "notes_on_the_results": {"notes": ["In the calculated order, spins are parallel out to 11.09 Å, and opposed in all of the Mn–Mn pairs at 11.14 Å and in all at 11.56 Å. The real crystal's pattern can be another.", "Spin–orbit coupling is added to the collinear state by second variation. In r²SCAN the spin moments within atomic spheres are Mn ±4.15 μB.", "The easy axis is c. Spins at right angles to it, along a, cost 0.185 meV per magnetic atom more, so K = 0.282 MJ/m³, to within about 0.083 from the k-points and how they are summed.", "In meV per magnetic atom, the energy along a less that along c is made of +0.360 from spin–orbit coupling in second variation with smearing, +0.046 from removing the smearing and −0.221 from the dipolar fields between the atoms (without a sample's shape). Half the change in each element's spin–orbit energy is La +0.041, Mn −0.081, Sb +0.369. That splits what two elements cause together equally between them, and would add up to the first part if second order were exact.", "Orbital moments are means over a site's atoms, projected on orthogonalised (Löwdin) atomic orbitals, in second variation, and positive where parallel to the atom's spin.", "The dipolar part is summed over the spin density of the run without spin–orbit coupling. It leaves out each atom's field on itself, taking an atom to be all the points that lie nearest to it.", "In its projected form, r²SCAN sees the spin density only along the direction that is being tested, so a tilt of the spins away from that direction has no exchange field.", "The finest k-mesh has 784 points. The directions' energies are summed on it by tetrahedra, which have no smearing but converge more slowly with the k-mesh. The density, the spin and orbital moments and the elements' shares have a Gaussian smearing of 0.1 eV. The PAW data and the cutoff, of 528 eV, are the defaults of the DFT code.", "The remaining notes are on the crystal's structure and ground state.", "The magnetic order is undecided, since the lowest states are too close to rank with confidence."]}, "run_times": {"this_property": ["r²SCAN single point (16 atoms, 98 k-points, spin-polarised): 27 s on 8 vCPUs (Intel Xeon).", "NumPy and SciPy, dipolar sum over the spin density: 9 s on 8 vCPUs (Intel Xeon).", "r²SCAN single point with force-theorem magnetic anisotropy, continued from the converged state, 2 runs (16 atoms, 98 k-points, spin-polarised): 2.2 min and 6.4 min (784-point k-mesh for the non-self-consistent bands) on 8 vCPUs (Intel Xeon).", "Together these used 74 vCPU-minutes."]}}